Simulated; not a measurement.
{"formula": "YBi2PuO8", "space_group": "C2/m", "property": "magnetic ground state among collinear orders", "method": {"name": "r²SCAN", "program": "dft", "known_error": "On compounds of Ce, Yb and the actinides in our tests, it told rightly whether a magnet has a net moment or is an antiferromagnet in 29 of 41, and gave moments to 30 of 43 that have no magnetic order."}, "notes": ["The moments are spins alone, and a site's is that within a sphere whose radius is about 0.4 of its atom's shortest bond.", "A label such as O2 counts that element's sites, in the structure's order.", "The values with spin–orbit coupling rest on a further run, with no atom moved and the spins started along c. All the others leave it out. A small change in an actinide's spin doesn't show that the coupling matters little.", "A partly filled 5f shell has several states in r²SCAN, and a calculation can end in one that is up to 0.1 eV per atom above the lowest, with another gap and another ranking of the magnetic orders.", "The moments on plutonium are the spins alone, without the orbital moment, which opposes the spin and is usually as large or larger. The real moments on plutonium, and their order, may be quite different, or they may vanish.", "r²SCAN puts the filled 5f levels of plutonium too high and the empty ones too low, so the real gap may be much wider than r²SCAN's, as it was by 1.5 to 2 eV in our tests of three dioxides.", "With spin–orbit coupling a gap in r²SCAN is usually too narrow, so it needn't be nearer the real one than the gap without."], "caution": "Some of these results are doubtful; see the notes after them.", "structure": {"cell": {"a": 7.538, "b": 7.407, "c": 6.988, "beta": 92.04}, "sites": [["Y", "2a", 0, 0, 0], ["Bi", "4i", 0.4745, 0, 0.7632], ["Pu", "2c", 0, 0, 0.5], ["O", "4g", 0, 0.3093, 0], ["O", "4h", 0, 0.2511, 0.5], ["O", "4i", 0.1628, 0, 0.2882], ["O", "4i", 0.1916, 0, 0.7565]], "relaxed_in": "r²SCAN", "starting_structure": "a calculated one from the Alexandria database"}, "values": {"magnetic_order": "antiferromagnetic", "kind_of_order_is_decided_in_this_method": true, "net_moment_μB_per_formula_unit": 0.0, "site_moments_μB": {"Pu": [1.03, -1.03], "O2": [0.05, -0.05], "O3": [0.06, -0.06]}, "with_spin_orbit": {"sizes_of_spin_moments_μB": {"Pu": 0.95}}, "without_it_on_the_same_k_points": {"sizes_of_spin_moments_μB": {"Pu": 1.03}}, "list_of_orders": [{"order": "the ground state's order (spins opposed in all of the Pu–Pu pairs at 5.28 Å and all at 6.99 Å)", "energy_meV_per_magnetic_atom": -0.6}, {"order": "spins opposed in all of the Pu–Pu pairs at 5.28 Å and none at 6.99 Å", "energy_meV_per_magnetic_atom": -0.5}, {"order": "spins opposed in half of the Pu–Pu pairs at 5.28 Å and all at 6.99 Å", "energy_meV_per_magnetic_atom": -0.4}, {"order": "spins opposed in half of the Pu–Pu pairs at 5.28 Å and none at 6.99 Å", "energy_meV_per_magnetic_atom": -0.2}, {"order": "parallel spins", "energy_meV_per_magnetic_atom": 0}]}, "ground_state": {"method": "r²SCAN", "program": "dft", "energy_above_hull_meV_per_atom": 93}, "notes_on_the_results": {"notes": ["By their coarse meshes of k-points, the list's energies can be several meV off.", "The lowest orders that were compared lie within 1 meV per magnetic atom of each other, so in this method the crystal would order only below about 10 K, if at all, unless other pairs of spins couple more strongly.", "Spins are opposed in all of the Pu–Pu pairs at 5.28 Å and in all at 6.99 Å.", "This is the lowest state found from seven collinear starts. The list's distances and energies, per Pu, are from rougher runs with fewer k-points, on the structure relaxed from parallel spins. With the full k-points, and relaxed only where that promised a gain, this state lies 0.6 meV per Pu below parallel spins. Relaxing this order promised next to no gain, so its structure is the one to which the parallel start relaxed. The list leaves out further states, from −0.2 up."]}}